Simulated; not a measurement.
{"material": "amorphous SiO₂/largely crystalline HfO₂ with an oxide layer of 75% Ta and 25% Li", "family": "dipole layers between amorphous silica and largely crystalline hafnia", "design": {"dopant": "Li", "codopant": "Ta", "share": 75}, "added_cations_1e14_per_cm2": {"Li": 1.81, "Ta": 5.44}, "method": "Learned potentials made this structure. NEP89 quenched the two films, and PET-MAD relaxed them, and then, with every mass set to 25 u, melted the middle of the stack at 5000 K, held it at 3200 K for 4.5 ps, cooled it to 1400 K in 9 ps and then to 100 K, and relaxed it. r²SCAN at 500 eV (PAW, Γ point, dipole correction) then relaxed it for up to 12 steps, towards 0.12 eV/Å. Atoms tagged 0 stayed where the potentials put them, and those tagged 2 moved as one body. The undoped stacks' and crystalline oxides' values were calculated beforehand in the DFT code, with the same PAW files. A threshold shift is the vacuum step of a blank, which is the same stack with a layer of HfO₂, less this stack's.", "check_against_measurements": "This method missed its check: for six elements, differences between mean shifts were 0.32 V off, where 0.25 was allowed and predicting no change gives 0.44. That supports a large change's direction, and not its size. The other quantities are unchecked. No measured shift was compared for Li.", "limits": "There is no silicon channel, gate metal or fixed charge, and the layer was put at the interface by hand. The potentials have no explicit long-range electrostatics. PET-MAD's energies favour large dipoles more than r²SCAN's do, so it probably exaggerates differences between layers. The slab's free faces can set its gap. The melt's height is fixed by an assumed volume for each oxide, which the added thickness mostly repeats.", "note": "This is one small glass. Its step scatters from glass to glass by 0.6 to 1.2 V, depending on the layer, so only the mean of many is a prediction. A state's shares are as the DFT code divides it among the atoms, and another division would give other shares.", "zero_of_the_shifts": "The blank only adds HfO₂ to HfO₂, which should shift nothing, yet its vacuum step lies 0.26 ± 0.05 V from that of the stack with no layer, for an unknown cause. So the zero of these shifts is unsure by about that much, and those from the blank were mostly more negative than the measured ones.", "threshold_shift_of_all_cells_V": {"mean": -0.517, "standard_error": 0.08, "cells": 126, "mean_from_the_stack_with_no_layer": -0.257}, "r2SCAN": {"vacuum_step_hafnia_less_silica_eV": -0.936, "slab_gap_eV": 3.704, "highest_filled_state_shares": {"O": 0.95, "Si": 0.0, "Hf": 0.03, "Ta": 0.01, "Li": 0.0}, "lowest_empty_state_shares": {"O": 0.36, "Si": 0.03, "Hf": 0.0, "Ta": 0.61, "Li": 0.0}, "threshold_shift_V": -0.014, "largest_force_left_eV_per_angstrom": 0.1, "dopants": {"Li": {"effective_coordination_number": 2.74, "oxygen_bond_angstrom": 2.002, "share_of_its_oxygens_on_Si": 0.67, "share_of_its_oxygens_on_Hf": 0.67}, "Ta": {"effective_coordination_number": 4.83, "oxygen_bond_angstrom": 1.94, "share_of_its_oxygens_on_Si": 0.39, "share_of_its_oxygens_on_Hf": 0.65}}, "Si_O_Si_bridges": 40, "oxygens_on_one_Si": 16, "O_O_bonds": 0}, "structure_from_the_learned_potentials": {"cell_angstrom": [10.5, 10.5, 29.0], "elements": "O O O O Si O O Si O O O Si O O Si O O Si O O O O O O O O O O Si O Si O Si O O Si O Si O O O O Si O Si O O Si O O Si Si Si O O Si O O O O O Si Si O Si Si O Si Si Si O O O O O O O O O O Hf Hf Hf Hf Hf O Hf O O Hf Hf O O O O O O O O Hf O O O Hf Hf O Hf O O Hf Hf O Hf O O Hf O O O O O O Hf O O Hf Hf Hf O O Hf Hf Hf O Hf O O O O O O O O O Ta O O Li O O O Li O Ta O Ta O Ta O O O Ta O Ta O O O O", "tags": "010000101011000010001100101101100111011101101010101010001111111000110110212121212221211122121222221122121221111222212111122112112111222211111221111111111111111111111111", "positions_angstrom": [[1.927, 1.31, 7.54], [0.079, 7.994, 9.476], [3.949, 4.829, 5.769], [0.362, 1.265, 5.419], [1.901, 1.433, 5.907], [4.692, 8.739, 5.285], [6.944, 7.09, 11.671], [2.369, 4.428, 5.899], [0.518, 8.973, 11.778], [0.579, 6.617, 7.343], [4.978, 8.927, 11.811], [1.156, 4.99, 16.845], [9.398, 4.539, 7.12], [5.057, 4.369, 7.97], [8.849, 8.543, 5.965], [2.846, 0.21, 5.393], [8.309, 9.002, 10.222], [0.757, 1.27, 8.657], [10.086, 7.746, 5.244], [2.122, 8.178, 5.764], [3.584, 1.132, 14.464], [8.551, 5.028, 11.137], [7.41, 8.107, 5.332], [7.438, 3.297, 8.345], [5.49, 2.561, 9.978], [5.612, 6.641, 6.579], [4.984, 7.938, 9.459], [3.987, 6.469, 11.49], [5.364, 5.053, 6.539], [0.048, 3.738, 11.902], [2.823, 5.534, 12.187], [6.166, 9.104, 7.403], [8.04, 3.655, 6.868], [2.289, 4.53, 11.002], [0.202, 4.974, 9.456], [8.998, 7.991, 9.121], [9.86, 1.13, 7.852], [1.227, 8.17, 12.995], [4.31, 1.105, 11.806], [0.898, 2.508, 9.697], [2.357, 2.89, 5.346], [7.013, 1.273, 13.803], [7.423, 5.972, 10.573], [6.804, 4.389, 6.058], [0.86, 3.914, 10.511], [1.598, 4.3, 7.355], [2.631, 8.509, 10.379], [5.981, 8.136, 6.095], [1.71, 6.65, 12.646], [1.528, 5.65, 5.144], [5.379, 1.067, 10.56], [9.491, 1.085, 6.265], [6.067, 3.787, 9.101], [8.904, 10.156, 5.813], [3.611, 9.394, 7.591], [0.962, 7.053, 5.826], [3.425, 4.642, 13.384], [9.54, 5.803, 13.394], [8.119, 6.647, 9.288], [0.993, 10.451, 9.578], [6.21, 5.025, 10.124], [7.206, 2.831, 14.201], [4.08, 7.914, 10.816], [8.875, 8.168, 7.539], [4.966, 9.235, 8.482], [0.256, 5.11, 7.858], [0.055, 5.378, 15.754], [9.242, 4.521, 12.486], [3.306, 9.262, 5.992], [1.067, 9.0, 10.258], [4.972, 0.09, 9.346], [8.444, 2.309, 6.045], [2.526, 6.553, 23.794], [0.837, 9.231, 18.699], [2.522, 1.304, 23.796], [6.082, 0.792, 16.213], [6.024, 8.993, 23.852], [2.23, 9.853, 16.147], [4.271, 1.343, 21.842], [5.674, 0.145, 20.207], [9.525, 5.182, 22.322], [4.274, 2.596, 23.426], [0.775, 7.845, 23.424], [4.389, 4.673, 15.274], [7.773, 7.846, 23.424], [2.701, 0.056, 20.237], [0.781, 7.389, 19.636], [9.482, 0.193, 20.296], [7.773, 1.346, 21.841], [0.774, 2.595, 23.425], [0.796, 0.758, 19.615], [2.525, 8.994, 23.856], [4.008, 0.809, 18.179], [0.776, 4.067, 22.036], [0.77, 1.344, 21.84], [2.524, 3.745, 23.854], [9.523, 6.55, 23.794], [7.771, 6.595, 21.839], [4.829, 6.078, 17.809], [0.395, 9.718, 16.741], [6.022, 6.552, 23.794], [9.524, 3.741, 23.847], [9.355, 7.775, 19.748], [2.526, 10.432, 22.327], [6.128, 7.252, 16.638], [6.024, 1.303, 23.796], [6.024, 5.182, 22.323], [7.228, 8.866, 16.248], [8.02, 3.471, 18.318], [7.548, 7.012, 19.78], [4.17, 2.009, 19.785], [7.774, 9.319, 22.036], [6.024, 10.432, 22.326], [9.525, 8.99, 23.847], [6.025, 3.744, 23.851], [8.042, 1.8, 19.779], [4.272, 6.593, 21.837], [9.883, 5.204, 20.192], [2.97, 7.79, 19.625], [10.003, 2.589, 19.768], [6.135, 5.394, 20.196], [4.274, 4.066, 22.037], [4.274, 7.844, 23.424], [9.195, 0.348, 15.741], [4.749, 8.867, 17.348], [7.774, 2.596, 23.425], [4.356, 9.381, 19.331], [9.185, 2.217, 17.036], [4.274, 9.317, 22.037], [4.288, 3.978, 19.102], [4.167, 0.026, 16.329], [4.136, 6.094, 19.649], [9.526, 10.432, 22.324], [0.778, 9.318, 22.038], [2.524, 5.181, 22.324], [7.774, 4.068, 22.035], [5.796, 7.941, 19.695], [5.134, 6.45, 15.074], [6.158, 2.645, 19.66], [7.311, 6.1, 17.99], [0.45, 3.682, 17.593], [9.524, 1.3, 23.797], [0.773, 6.593, 21.84], [2.283, 5.242, 20.248], [7.073, 9.089, 11.686], [2.566, 9.092, 13.266], [5.141, 9.554, 14.522], [6.571, 6.536, 13.713], [1.092, 5.952, 18.186], [8.173, 0.923, 18.086], [2.597, 4.732, 16.228], [4.308, 2.83, 12.977], [7.716, 6.584, 15.255], [0.751, 4.059, 19.532], [0.191, 8.182, 14.208], [6.21, 4.26, 18.383], [2.07, 2.575, 19.732], [7.375, 10.417, 15.22], [8.086, 2.918, 15.57], [0.389, 1.065, 17.642], [9.925, 7.933, 16.595], [9.548, 6.825, 15.108], [6.718, 0.403, 11.183], [4.0, 10.294, 13.286], [5.573, 3.815, 16.715], [7.69, 9.253, 13.376], [5.747, 3.576, 14.113], [8.188, 3.498, 13.104]]}, "structure_after_r2SCAN": {"cell_angstrom": [10.5, 10.5, 29.0], "elements": "O O O O Si O O Si O O O Si O O Si O O Si O O O O O O O O O O Si O Si O Si O O Si O Si O O O O Si O Si O O Si O O Si Si Si O O Si O O O O O Si Si O Si Si O Si Si Si O O O O O O O O O O Hf Hf Hf Hf Hf O Hf O O Hf Hf O O O O O O O O Hf O O O Hf Hf O Hf O O Hf Hf O Hf O O Hf O O O O O O Hf O O Hf Hf Hf O O Hf Hf Hf O Hf O O O O O O O O O Ta O O Li O O O Li O Ta O Ta O Ta O O O Ta O Ta O O O O", "tags": "010000101011000010001100101101100111011101101010101010001111111000110110212121212221211122121222221122121221111222212111122112112111222211111221111111111111111111111111", "positions_angstrom": [[1.927, 1.31, 7.54], [0.132, 8.028, 9.457], [3.949, 4.829, 5.769], [0.362, 1.265, 5.419], [1.901, 1.433, 5.907], [4.692, 8.739, 5.285], [6.988, 7.057, 11.641], [2.369, 4.428, 5.899], [0.505, 8.886, 11.827], [0.579, 6.617, 7.343], [5.019, 8.93, 11.775], [1.135, 4.698, 16.769], [9.398, 4.539, 7.12], [5.057, 4.369, 7.97], [8.849, 8.543, 5.965], [2.846, 0.21, 5.393], [8.309, 8.975, 10.173], [0.757, 1.27, 8.657], [10.086, 7.746, 5.244], [2.122, 8.178, 5.764], [3.588, 1.0, 14.584], [8.411, 4.818, 11.197], [7.41, 8.107, 5.332], [7.438, 3.297, 8.345], [5.529, 2.572, 10.011], [5.612, 6.641, 6.579], [4.969, 7.929, 9.439], [4.008, 6.484, 11.485], [5.364, 5.053, 6.539], [0.1, 3.745, 11.878], [2.87, 5.528, 12.189], [6.166, 9.104, 7.403], [8.04, 3.655, 6.868], [2.326, 4.555, 10.977], [0.21, 4.993, 9.458], [9.05, 7.972, 9.118], [9.86, 1.13, 7.852], [1.262, 8.139, 13.064], [4.373, 1.128, 11.825], [0.925, 2.534, 9.662], [2.357, 2.89, 5.346], [7.029, 1.171, 13.822], [7.467, 5.922, 10.573], [6.804, 4.389, 6.058], [0.901, 3.931, 10.49], [1.598, 4.3, 7.355], [2.647, 8.553, 10.407], [5.981, 8.136, 6.095], [1.771, 6.619, 12.722], [1.528, 5.65, 5.144], [5.428, 1.055, 10.565], [9.491, 1.085, 6.265], [6.072, 3.793, 9.096], [8.904, 10.156, 5.813], [3.611, 9.394, 7.591], [0.962, 7.053, 5.826], [3.528, 4.588, 13.323], [9.573, 5.841, 13.271], [8.294, 6.562, 9.342], [0.982, 10.483, 9.639], [6.208, 5.08, 10.05], [7.303, 2.709, 14.257], [4.092, 7.931, 10.816], [8.875, 8.168, 7.539], [4.966, 9.235, 8.482], [0.256, 5.11, 7.858], [0.075, 5.137, 15.647], [9.28, 4.462, 12.497], [3.306, 9.262, 5.992], [1.074, 9.02, 10.312], [4.987, 0.096, 9.343], [8.444, 2.309, 6.045], [2.49, 6.177, 23.767], [0.829, 8.892, 18.634], [2.486, 0.928, 23.77], [6.097, 0.553, 16.252], [5.988, 8.617, 23.826], [2.292, 9.527, 16.146], [4.235, 0.967, 21.816], [5.669, -0.214, 20.19], [9.489, 4.806, 22.296], [4.238, 2.22, 23.4], [0.739, 7.469, 23.398], [4.412, 4.482, 15.273], [7.737, 7.47, 23.398], [2.679, -0.299, 20.209], [0.786, 7.092, 19.576], [9.46, -0.169, 20.273], [7.737, 0.97, 21.815], [0.738, 2.219, 23.399], [0.762, 0.393, 19.57], [2.489, 8.618, 23.83], [3.991, 0.488, 18.175], [0.74, 3.691, 22.01], [0.734, 0.969, 21.814], [2.489, 3.369, 23.828], [9.487, 6.174, 23.768], [7.736, 6.22, 21.813], [4.798, 5.77, 17.772], [0.426, 9.413, 16.629], [5.986, 6.176, 23.768], [9.488, 3.365, 23.821], [9.356, 7.392, 19.752], [2.491, 10.056, 22.301], [6.159, 6.994, 16.673], [5.988, 0.927, 23.77], [5.988, 4.806, 22.297], [7.212, 8.6, 16.076], [7.973, 3.118, 18.348], [7.538, 6.657, 19.774], [4.114, 1.675, 19.778], [7.738, 8.943, 22.01], [5.988, 10.056, 22.3], [9.489, 8.614, 23.821], [5.989, 3.368, 23.825], [7.98, 1.415, 19.745], [4.236, 6.217, 21.811], [9.831, 4.779, 20.16], [2.965, 7.443, 19.583], [9.972, 2.195, 19.597], [6.101, 5.035, 20.165], [4.238, 3.691, 22.01], [4.238, 7.468, 23.398], [9.208, 0.112, 15.705], [4.804, 8.58, 17.323], [7.739, 2.22, 23.398], [4.352, 9.042, 19.306], [9.216, 1.896, 17.082], [4.238, 8.941, 22.011], [4.247, 3.641, 19.058], [4.196, -0.24, 16.328], [4.103, 5.727, 19.604], [9.49, 10.056, 22.298], [0.742, 8.942, 22.011], [2.489, 4.806, 22.298], [7.738, 3.692, 22.009], [5.803, 7.6, 19.648], [5.152, 6.262, 15.113], [6.097, 2.288, 19.631], [7.298, 5.764, 17.984], [0.444, 3.375, 17.5], [9.489, 0.924, 23.771], [0.737, 6.217, 21.813], [2.239, 4.889, 20.208], [7.099, 9.054, 11.662], [2.589, 9.096, 13.246], [5.193, 9.46, 14.433], [6.585, 6.288, 13.742], [1.064, 5.619, 18.139], [8.165, 0.554, 18.064], [2.584, 4.46, 16.16], [4.576, 3.009, 12.697], [7.762, 6.267, 15.274], [0.722, 3.723, 19.465], [0.285, 8.125, 14.348], [6.18, 3.91, 18.364], [2.022, 2.227, 19.706], [7.372, 10.241, 15.192], [8.094, 2.678, 15.673], [0.421, 0.711, 17.586], [9.898, 7.639, 16.649], [9.562, 6.627, 15.11], [6.768, 0.387, 11.166], [4.027, 10.301, 13.29], [5.549, 3.52, 16.678], [7.776, 9.176, 13.323], [5.885, 3.538, 14.074], [8.411, 3.385, 13.282]]}, "run_times": ["melt and quench of 2 cells with the learned potential PET-MAD, 64 runs (168 atoms): 2,199 to 11,601 s each on 4 vCPUs (AMD EPYC, Intel Xeon).", "r²SCAN relaxation, 127 runs (168 atoms): 124 to 690 s each on 16 vCPUs (AMD EPYC, Intel Xeon).", "HSE06 single point, 4 runs (168 atoms): 436 to 1,161 s each on 16 vCPUs (AMD EPYC, Intel Xeon)."]}